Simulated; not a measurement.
{"formula": "VOF3", "space_group": "Cmc2_1", "property": "effective masses", "method": {"name": "r²SCAN+rVV10 without spin–orbit coupling or phonons, as the bare bands' conductivity masses, averaged over each edge's carriers at 300 K", "program": "The DFT code and BoltzTraP2 26.3.1"}, "notes": ["The layers lie in the bc plane.", "A carrier's mass is the harmonic mean over directions.", "The distance to the next band is the least at one k-point, among the states within 0.1 eV of the edge.", "Values are capped at 50 mₑ. A heavier mass is only rough, and the interpolation's noise can make it far too light.", "Coordinates of k are in the reciprocal axes of the conventional cell.", "The remaining notes are on the crystal's structure and ground state.", "In our tests on thirteen oxides of pentavalent V, the gap in r²SCAN was from 13% narrower than the measured one to 30% wider, and more often wider."], "caution": "Some of these results are doubtful; see the notes after them.", "structure": {"cell": {"a": 7.868, "b": 5.531, "c": 5.521}, "sites": [["V", "4a", 0, 0.2224, 0], ["O", "4a", 0, 0.0189, 0.2051], ["F", "4a", 0, 0.4925, 0.1669], ["F", "8b", 0.2114, 0.2446, 0.912]], "relaxed_in": "r²SCAN+rVV10", "starting_structure": "a calculated one from the Materials Project"}, "values": {"electron_mass_mₑ": 3.7, "electron_masses_by_direction_mₑ": {"along c": 1.6, "along b": 6.2, "along a": "over 50"}, "electron_mass_within_layers_mₑ": 2.5, "electron_density_of_states_mass_mₑ": 13, "effective_density_of_conduction_states_at_300_K_per_cm3": 1.1e+21, "conduction_bottom_at": "near k = (0.67, 0.28, 0)", "distance_to_the_next_conduction_band_eV": 0.01, "hole_mass_mₑ": 15, "hole_masses_by_direction_mₑ": {"along c": 8.7, "along b": 17, "along a": 37}, "hole_mass_within_layers_mₑ": 12, "hole_density_of_states_mass_mₑ": 26, "effective_density_of_valence_states_at_300_K_per_cm3": 3.4e+21, "valence_top_at": "near k = (0.56, 0, 0)", "distance_to_the_next_valence_band_eV": 0.0}, "ground_state": {"method": "r²SCAN+rVV10", "program": "dft", "energy_above_hull_meV_per_atom": 12, "magnetic_order": "none"}, "notes_on_the_results": {"notes": ["Electrons, whose edge lies at a point near k = (0.67, 0.28, 0): 1.55 mₑ along c, 6.18 along b and 130 along a, with a harmonic mean of 3.69. Within the layers the mass runs from 1.55 mₑ along c to 6.18 along b, with a harmonic mean of 2.48. Their density-of-states mass, with all bands and valleys, is 12.6 mₑ. At the edge's own wavevector, the next band lies 0.10 eV higher. Among the states within 0.1 eV of the edge, that vertical distance falls to about 0.01 eV.", "HSE06 puts the valence top near k = (0.5, 0.1, 0), so the holes' masses may differ from these.", "The remaining notes are on the crystal's structure and ground state.", "The crystal's relaxation began in space group P2_1 with 10 atoms in the primitive cell, and ended within 0.03 Å of the higher symmetry of space group Cmc2_1.", "The crystal lies 12 meV per atom above another structure of this formula, one from our own calculations in space group P2_1/c."], "on_the_method": {"known_error": "We have no test on bands as narrow as its electrons' and holes', whose masses depend strongly on the functional, and whose real carriers often hop as small polarons."}}, "run_times": {"this_property": ["r²SCAN+rVV10 single point with band energies, 5 runs (10 atoms, 72 k-points): from 9 s (bands at 294 k-points) to 12 s (bands at 320 k-points) on 16 vCPUs (AMD EPYC), summing to 52 s.", "r²SCAN+rVV10 single point with band energies (10 atoms, 72 k-points, bands at 2 k-points): 7 s on 4 vCPUs (Intel Xeon).", "BoltzTraP2, band interpolation and Boltzmann transport (10 atoms, 6 bands, 644 irreducible k-points): 11 s on 4 vCPUs (AMD EPYC).", "Together these used 15 vCPU-minutes."]}}